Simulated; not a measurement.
{"title": "SiH₂Cl₂(g) → SiH₂Cl* + Cl*, at two neighbouring rebonded atoms at a step's foot (bare Ge and bare Ge) on otherwise H-covered Si(001)-2×1 with rebonded SB steps", "sort": "dissociative adsorption", "process": "epitaxy on Si from the vapour, or its doping, pretreatment or contamination", "equation": "SiH₂Cl₂(g) → SiH₂Cl* + Cl*", "surface": "H-covered Si(001)-2×1 with rebonded SB steps: a strip of the top layer, three dimers long, that repeats every eight surface spacings. The steps cross its dimer rows, and the lower terrace's first atoms are bonded to their edges. Each dangling bond bears H, except at the reacting site. The site is two neighbouring rebonded atoms at a step's foot (Ge and Ge), which are bare. What it costs to uncover a site isn't counted. In the equation, * marks a group on the surface.", "molecules": ["dichlorosilane"], "series": [{"series": "dissociative adsorption, as the face changes (reaction: SiH₂Cl₂(g) → SiH₂Cl* + Cl*; crystal: Si; cover of the other sites: H; site's atoms: Ge and Ge)", "what_changes": "the face", "here": "(001)-2×1 with rebonded SB steps, at two neighbouring rebonded atoms at a step's foot (bare Ge and bare Ge)"}, {"series": "dissociative adsorption, as the site's atoms change (reaction: SiH₂Cl₂(g) → SiH₂Cl* + Cl*; crystal: Si; face: (001)-2×1 with rebonded SB steps; cover of the other sites: H; site: two neighbouring rebonded atoms at a step's foot)", "what_changes": "the site's atoms", "here": "at two neighbouring rebonded atoms at a step's foot (bare Ge and bare Ge)"}, {"series": "dissociative adsorption, as the reaction changes (crystal: Si; face: (001)-2×1 with rebonded SB steps; cover of the other sites: H; at two neighbouring rebonded atoms at a step's foot (bare Ge and bare Ge))", "what_changes": "the reaction", "here": "SiH₂Cl₂(g) → SiH₂Cl* + Cl*"}], "method": {"slab": "The slab has 7 atomic layers, and was built at the bulk's r²SCAN+rVV10 lattice constants. Its lowest two layers are held, as is the underside's ending of H. The top's reconstruction and cover were chosen, and weren't tested against others. For this record DFT relaxed all but the 128 held atoms of the slab's 294 (Ge₂Si₂₀₂H₉₀), in a periodic cell of 15.37 by 30.75 Å at 90° (4.73 nm²) that is 25 Å high.", "dft": "Plane-wave PAW DFT in our DFT code, with a cutoff of 510 eV (around which the plane waves fade out), the single k-point (0.25, 0.25), Gaussian smearing of 0.02 eV and a dipole correction. Each gas is one molecule in a box, at the same cutoff. Structures were converged on r²SCAN+rVV10's own forces, to 0.03 eV/Å unless a doubt says otherwise, by our optimiser, in which a learned potential only chooses the next point. Each energy is then a single point with a search for lower electronic states, magnetic ones included. The values in HSE06-D3(BJ), rev-vdW-DF2 and RPBE are such single points on r²SCAN+rVV10's structures, and not those methods' own minima or saddles. RPBE has no dispersion term, so can put a state that dispersion binds, as it does a large adsorbed molecule, far too high.", "search": "Paths were searched with the potential PET-MAD (PET-MAD-S 1.6, learned from r²SCAN without spin), with D3(BJ) added. From 2 choices of reacting atoms it relaxed 112 poses with the bonds half made, tried to climb from 21 of them to saddles, and drove the bonds from 10 other starts, and found 9 paths, repeats included. DFT puts this surface lowest with opposed spins on its two bare atoms, but the potential knows no spin and searched on the closed shell's structure, so a radical's route could have been missed. 2 of the lowest paths were then tried in DFT. The record gives one that runs downhill from the gas if there is one, and otherwise the lowest, preferring those without side reactions. Each saddle has a negative curvature in DFT, and was followed down on both sides. A lower path, or another reaction altogether, may exist. Any barrier between the gas and the path's start wasn't searched for in DFT.", "zero_point_terms": "They are harmonic, from the vibrations of 12 atoms at and around the reacting bonds, with all the others held. Each is for r²SCAN+rVV10's own states, and needn't suit a method whose value is between others."}, "known_errors": ["This sort of step missed our check against measurements. Against 3 measured activation energies of hydrides' and HCl's sticking on Si(001) and Ge(001), with zero-point terms added and the lowest of our mechanisms for each, r²SCAN+rVV10 was off by 0.33 eV on average (98% of their mean size), and too low in each. On the same structures the error was 0.26 eV (77%) in HSE06-D3(BJ), 0.21 eV (62%) in rev-vdW-DF2, 0.19 eV (57%) in RPBE. An apparent activation energy of sticking is only a rough measure of the saddle's energy from the gas.", "In 94 random steps of this kind, a second search with two to four times the tries found a path more than 0.1 eV lower, or one with no barrier, in 6, where barriers averaged 1.0 eV. Six slower ones hadn't ended, and neither search can find a mechanism that wasn't among its routes.", "On our structures, mostly of non-metals, VASP's single points repeated 133 of r²SCAN+rVV10's barriers to 0.008 eV on average (1% of their mean size), and 159 reaction energies to 0.012 eV (1%). A finer k-mesh moved such values by under 0.01 eV on average (under 1%), and by 0.17 eV at most.", "Energies are electronic ones, extrapolated to no smearing, with no zero-point, thermal or entropy terms and no spin–orbit coupling. They hold for this slab and coverage, and the slab's size wasn't varied for this case."], "reacting_bonds": {"site_and_mechanism": "SiH₂Cl goes to a surface Ge atom and Cl to the other", "bonds_to_form": ["Si295–Ge24", "Cl296–Ge23"], "bonds_to_break": ["Si295–Cl296"]}, "outcome": "One saddle was found on the path.", "values": [{"quantity": "barrier", "definition": "The energy of the saddle less that of the path's start.", "eV": {"r²SCAN+rVV10": 0.16, "HSE06-D3(BJ)": 0.17, "rev-vdW-DF2": 0.25, "RPBE": 0.34}, "agreement": "The slab's 3 methods with dispersion span 0.09 eV, or 56% of r²SCAN+rVV10's value.", "zero_point_term_to_add_eV": {"r²SCAN+rVV10": -0.02}}, {"quantity": "saddle's energy from the gas", "definition": "The energy of the saddle less that of the reactants apart. It's negative where the saddle lies below the gas's level.", "eV": {"r²SCAN+rVV10": -0.26, "HSE06-D3(BJ)": -0.43, "rev-vdW-DF2": -0.36, "RPBE": 0.34}, "agreement": "The slab's 3 methods with dispersion agree on the sign, and span 0.17 eV, or 65% of r²SCAN+rVV10's value. RPBE, without dispersion, has the opposite sign to r²SCAN+rVV10.", "zero_point_term_to_add_eV": {"r²SCAN+rVV10": -0.02}}, {"quantity": "reverse barrier", "definition": "The energy of the saddle less that of the path's end.", "eV": {"r²SCAN+rVV10": 1.61, "HSE06-D3(BJ)": 1.67, "rev-vdW-DF2": 1.44, "RPBE": 1.54}, "agreement": "The slab's 3 methods with dispersion span 0.23 eV, or 14% of r²SCAN+rVV10's value.", "zero_point_term_to_add_eV": {"r²SCAN+rVV10": -0.03}}, {"quantity": "adsorption energy", "definition": "The energy of the path's start less that of the reactants apart. It's negative where the gas binds, before it reacts. Only places near the reacting sites were searched.", "eV": {"r²SCAN+rVV10": -0.42, "HSE06-D3(BJ)": -0.61, "rev-vdW-DF2": -0.61, "RPBE": 0.0}, "agreement": "The slab's 3 methods with dispersion agree on the sign, and span 0.19 eV, or 45% of r²SCAN+rVV10's value.", "zero_point_term_to_add_eV": {"r²SCAN+rVV10": 0.0}}, {"quantity": "reaction energy", "definition": "The energy of the path's end less that of the reactants apart. It's negative where the step releases energy. The product is the minimum in which this path ends, and may not be the lowest.", "eV": {"r²SCAN+rVV10": -1.87, "HSE06-D3(BJ)": -2.1, "rev-vdW-DF2": -1.8, "RPBE": -1.19}, "agreement": "The slab's 3 methods with dispersion agree on the sign, and span 0.30 eV, or 16% of r²SCAN+rVV10's value. RPBE, without dispersion, has the same sign as r²SCAN+rVV10.", "zero_point_term_to_add_eV": {"r²SCAN+rVV10": 0.01}}], "rate_constants": {"about": "log₁₀ of rates in s⁻¹ over one saddle at one site, by harmonic transition-state theory. Each takes its method's energies, and r²SCAN+rVV10's quantum vibrations of the atoms that the zero-point terms cover, with those under 50 cm⁻¹ raised to that. The spread is that of the methods with dispersion. It isn't the whole error, since tunnelling, other paths, anharmonic motion and the other atoms' entropy are left out. None is given where a barrier is too low for the theory, or from a molecule that the method binds by under 3kT. They haven't been checked against measurements, and aren't rates of growth or etching.", "tables": [{"of": "From the gas over the saddle. It's for a free site and an ideal gas at 1 Torr, and holds while adsorbed molecules mostly desorb again. None is given where they would mostly fill the site.", "rates": [{"celsius": 400, "log10_per_second": {"r²SCAN+rVV10": 2.8, "HSE06-D3(BJ)": 4.0, "rev-vdW-DF2": 3.5, "RPBE": -1.8}, "spread_in_decades": 1.2}, {"celsius": 600, "log10_per_second": {"r²SCAN+rVV10": 2.5, "HSE06-D3(BJ)": 3.5, "rev-vdW-DF2": 3.1, "RPBE": -1.0}, "spread_in_decades": 1.0}, {"celsius": 800, "log10_per_second": {"r²SCAN+rVV10": 2.4, "HSE06-D3(BJ)": 3.2, "rev-vdW-DF2": 2.9, "RPBE": -0.5}, "spread_in_decades": 0.8}, {"celsius": 1000, "log10_per_second": {"r²SCAN+rVV10": 2.3, "HSE06-D3(BJ)": 3.0, "rev-vdW-DF2": 2.7, "RPBE": -0.1}, "spread_in_decades": 0.7}]}, {"of": "From the path's start over the saddle. The molecule can desorb instead, so this doesn't rank gases by how readily they react.", "rates": [{"celsius": 400, "log10_per_second": {"r²SCAN+rVV10": 10.8, "HSE06-D3(BJ)": 10.6, "rev-vdW-DF2": 10.1, "RPBE": null}, "spread_in_decades": 0.7}, {"celsius": 600, "log10_per_second": {"r²SCAN+rVV10": 11.0, "HSE06-D3(BJ)": 10.9, "rev-vdW-DF2": 10.5, "RPBE": null}, "spread_in_decades": 0.5}, {"celsius": 800, "log10_per_second": {"r²SCAN+rVV10": 11.2, "HSE06-D3(BJ)": 11.1, "rev-vdW-DF2": 10.7, "RPBE": null}, "spread_in_decades": 0.5}, {"celsius": 1000, "log10_per_second": {"r²SCAN+rVV10": 11.3, "HSE06-D3(BJ)": 11.2, "rev-vdW-DF2": 10.9, "RPBE": null}, "spread_in_decades": 0.4}]}, {"of": "Backwards from the path's end over the saddle.", "rates": [{"celsius": 400, "log10_per_second": {"r²SCAN+rVV10": 0.6, "HSE06-D3(BJ)": 0.1, "rev-vdW-DF2": 1.8, "RPBE": 1.1}, "spread_in_decades": 1.7}, {"celsius": 600, "log10_per_second": {"r²SCAN+rVV10": 3.3, "HSE06-D3(BJ)": 2.9, "rev-vdW-DF2": 4.3, "RPBE": 3.7}, "spread_in_decades": 1.4}, {"celsius": 800, "log10_per_second": {"r²SCAN+rVV10": 5.0, "HSE06-D3(BJ)": 4.7, "rev-vdW-DF2": 5.8, "RPBE": 5.4}, "spread_in_decades": 1.1}, {"celsius": 1000, "log10_per_second": {"r²SCAN+rVV10": 6.2, "HSE06-D3(BJ)": 6.0, "rev-vdW-DF2": 6.9, "RPBE": 6.5}, "spread_in_decades": 0.9}]}]}, "notes": ["HSE06-D3(BJ)'s values are less sure, since the program warned of the path's start (dispersion reference change)."], "states": {"about": "All of these are r²SCAN+rVV10's, unless a key names another method. An atom's number is its place in the cell, and a bonded neighbour is any atom within about 1.3 times the sum of the covalent radii, which at a saddle can be a mere contact. Energies count from the surface before the step, with any arriving gas far away. An imaginary wavenumber is from DFT's curvature along a direction that the optimiser's model gave, so its size is a lower limit. Stiff vibrations are the harmonic ones above 1300 cm⁻¹, of the atoms around the reacting bonds alone. Bader's charges are left out where their basins were doubtful, and on a slab with covalent bonds between like atoms, where their signs can mislead. Löwdin's are on another scale, and are too positive by the electrons that their orbitals miss, as their mean shows. Atoms' moments are Hirshfeld's. A slab's gap and edges are those of the whole thin slab at its k-points, surface states and underside included, so they aren't the material's own. Those points omit Γ, so they can overstate even the slab's gap, and serve only to compare states. Where a molecule has no bound empty level, its LUMO is a state of its box. The dipole is the whole cell's, and is positive where its positive end is on top.", "in_order": [{"state": "the surface before the step", "is": "a minimum", "bonded_neighbours_Å": {"Ge23": "Si55 2.43, Si54 2.44, Si27 2.58", "Ge24": "Si55 2.43, Si56 2.44, Si28 2.58"}, "loewdin_charges_e": {"Ge23": -0.03, "Ge24": -0.03, "mean of all atoms": 0.04}, "moments_muB": {"cell": 0.0, "Ge23": 0.52, "Ge24": -0.52}, "gap_eV": {"r²SCAN+rVV10": 1.04, "HSE06-D3(BJ)": 1.38}, "band_edges_from_the_vacuum_eV": {"r²SCAN+rVV10": {"highest_filled": -5.06, "lowest_empty": -4.02}, "HSE06-D3(BJ)": {"highest_filled": -5.23, "lowest_empty": -3.85}}, "dipole_e_Å": 0.46}, {"state": "the arriving gas", "is": "a molecule of SiH₂Cl₂", "lengths_Å": {"Si295–Cl296": 2.04}, "stiff_vibrations_per_cm": [2268, 2280], "bonded_neighbours_Å": {"Si295": "H298 1.47, H299 1.47, Cl296 2.04, Cl297 2.04", "Cl296": "Si295 2.04"}, "loewdin_charges_e": {"Si295": 0.97, "Cl296": -0.24, "mean of all atoms": 0.07}, "homo_lumo_gap_eV": {"r²SCAN+rVV10": 7.38, "HSE06-D3(BJ)": 8.03}}, {"state": "the path's start", "is": "a minimum", "energy_eV": -0.42, "lengths_Å": {"Si295–Ge24": 3.6, "Cl296–Ge23": 2.8, "Si295–Cl296": 2.09}, "stiff_vibrations_per_cm": [2269, 2315], "bonded_neighbours_Å": {"Ge23": "Si55 2.40, Si54 2.42, Si27 2.56", "Ge24": "Si55 2.48, Si56 2.50, Si28 2.67", "Si295": "H299 1.47, H298 1.47, Cl297 2.04, Cl296 2.09", "Cl296": "Si295 2.09"}, "loewdin_charges_e": {"Ge23": 0.17, "Ge24": -0.22, "Si295": 0.92, "Cl296": -0.16, "mean of all atoms": 0.04}, "gap_eV": {"r²SCAN+rVV10": 1.16, "HSE06-D3(BJ)": 1.52}, "dipole_e_Å": 0.52}, {"state": "the saddle", "is": "a saddle", "energy_eV": -0.26, "lengths_Å": {"Si295–Ge24": 2.6, "Cl296–Ge23": 2.46, "Si295–Cl296": 2.28}, "angles_deg": {"Cl296–Si295–Ge24": 91, "Si295–Cl296–Ge23": 115}, "imaginary_wavenumber_per_cm": 88, "stiff_vibrations_per_cm": [2110, 2234], "bonded_neighbours_Å": {"Ge23": "Si55 2.40, Si54 2.45, Si27 2.55, Cl296 2.46", "Ge24": "Si55 2.44, Si56 2.49, Si28 2.59, Si295 2.60", "Si295": "H299 1.48, H298 1.49, Cl297 2.14, Cl296 2.28, Ge24 2.60", "Cl296": "Si295 2.28, Ge23 2.46"}, "loewdin_charges_e": {"Ge23": 0.19, "Ge24": -0.14, "Si295": 0.77, "Cl296": -0.13, "mean of all atoms": 0.04}, "gap_eV": {"r²SCAN+rVV10": 1.4, "HSE06-D3(BJ)": 1.83}, "dipole_e_Å": 0.15}, {"state": "the path's end", "is": "a minimum", "energy_eV": -1.87, "lengths_Å": {"Si295–Ge24": 2.37, "Cl296–Ge23": 2.2, "Si295–Cl296": 3.86}, "stiff_vibrations_per_cm": [2205, 2234], "bonded_neighbours_Å": {"Ge23": "Cl296 2.20, Si55 2.42, Si54 2.43, Si27 2.56", "Ge24": "Si295 2.37, Si55 2.42, Si56 2.44, Si28 2.55", "Si295": "H299 1.48, H298 1.48, Cl297 2.06, Ge24 2.37", "Cl296": "Ge23 2.20"}, "loewdin_charges_e": {"Ge23": 0.26, "Ge24": -0.09, "Si295": 0.66, "Cl296": -0.27, "mean of all atoms": 0.04}, "gap_eV": {"r²SCAN+rVV10": 1.42, "HSE06-D3(BJ)": 1.85}, "dipole_e_Å": 0.22}]}, "structures": {"about": "Positions in Å of the reacting groups and the atoms that hold them, with the vacuum along +z. The slab is periodic in its plane, so two bonded atoms may be printed a cell apart. The minima and saddles are r²SCAN+rVV10's.", "the path's start": "Ge23 7.77 10.69 13.44; Ge24 11.53 10.50 14.14; Si27 7.76 13.25 13.55; Si28 11.47 13.11 13.63; Si54 5.70 9.83 12.53; Si55 9.80 9.81 12.51; Si56 13.40 9.88 12.59; Si295 9.54 8.42 16.32; Cl296 8.05 9.87 16.10; Cl297 8.80 6.97 17.55; H298 9.78 7.84 14.99; H299 10.68 9.07 16.98", "the saddle": "Ge23 7.81 10.69 13.53; Ge24 11.43 10.57 13.96; Si27 7.76 13.24 13.55; Si28 11.45 13.14 13.60; Si54 5.72 9.82 12.59; Si55 9.74 9.84 12.37; Si56 13.40 9.86 12.62; Si295 10.60 8.95 15.82; Cl296 8.52 9.88 15.74; Cl297 9.78 7.42 17.08; H298 11.06 7.97 14.79; H299 11.42 9.60 16.85", "the path's end": "Ge23 7.69 10.64 13.71; Ge24 11.52 10.64 13.79; Si27 7.75 13.20 13.58; Si28 11.47 13.18 13.56; Si54 5.71 9.86 12.54; Si55 9.63 9.82 12.51; Si56 13.48 9.87 12.56; Si295 11.54 10.07 16.09; Cl296 7.69 9.85 15.76; Cl297 11.17 8.06 16.35; H298 12.88 10.36 16.65; H299 10.52 10.85 16.83"}, "run_times": ["relaxations with the learned potential PET-MAD and D3(BJ) (294 atoms): 78 s on 8 vCPUs (AMD EPYC).", "r²SCAN+rVV10 relaxation in our DFT code, with the learned potential PET-MAD choosing the steps, 3 runs (294 atoms): 285 to 1,421 s each on 16 vCPUs (AMD EPYC, Intel Xeon).", "a run of our DFT code that needed more memory, 5 runs (294 to 299 atoms): 224 to 692 s each on 16 vCPUs (AMD EPYC, Intel Xeon).", "r²SCAN+rVV10 single point in our DFT code, with a search for lower electronic states, 10 runs (294 to 299 atoms): 273 to 546 s each on 32 vCPUs (AMD EPYC, Intel Xeon).", "search for the step's paths with the learned potential PET-MAD and D3(BJ) (299 atoms): 4,747 s on 16 vCPUs (AMD EPYC).", "r²SCAN+rVV10 relaxation of a molecule in our DFT code, with the learned potential PET-MAD choosing the steps (5 atoms): 17 s on 8 vCPUs (AMD EPYC).", "r²SCAN+rVV10 single point of a molecule in our DFT code, with a search for lower electronic states (5 atoms): 21 s on 8 vCPUs (AMD EPYC).", "r²SCAN+rVV10 search for saddles and their ends in our DFT code, with the learned potential PET-MAD choosing the steps (299 atoms): 7,231 s on 32 vCPUs (Intel Xeon).", "r²SCAN+rVV10 relaxation in our DFT code, with the learned potential PET-MAD choosing the steps, 4 runs (299 atoms): 299 to 974 s each on 32 vCPUs (AMD EPYC, Intel Xeon).", "rev-vdW-DF2 single point of a molecule in our DFT code, with a search for lower electronic states (5 atoms): 11 s on 8 vCPUs (AMD EPYC).", "RPBE single point of a molecule in our DFT code, with a search for lower electronic states (5 atoms): 7 s on 8 vCPUs (AMD EPYC).", "HSE06-D3(BJ) single point of a molecule in our DFT code, with a search for lower electronic states (5 atoms): 16 s on 8 vCPUs (AMD EPYC).", "rev-vdW-DF2 single point in our DFT code, with a search for lower electronic states (294 atoms): 312 s on 32 vCPUs (AMD EPYC).", "RPBE single point in our DFT code, with a search for lower electronic states (294 atoms): 618 s on 16 vCPUs (AMD EPYC).", "HSE06-D3(BJ) single point in our DFT code, with a search for lower electronic states (294 atoms): 45 s on one H200.", "rev-vdW-DF2 single points on 3 structures in our DFT code, with a search for lower electronic states (299 atoms): 778 s on 32 vCPUs (AMD EPYC).", "RPBE single points on 3 structures in our DFT code, with a search for lower electronic states (299 atoms): 811 s on 16 vCPUs (AMD EPYC).", "HSE06-D3(BJ) single points on 3 structures in our DFT code, with a search for lower electronic states (299 atoms): 128 s on one H200.", "r²SCAN+rVV10 force constants by finite differences in our DFT code, 4 runs (294 to 299 atoms): 2,989 to 15,095 s each on 16 vCPUs (AMD EPYC, Intel Xeon).", "r²SCAN+rVV10 force constants by finite differences in our DFT code (5 atoms): 58 s on 8 vCPUs (AMD EPYC)."]}